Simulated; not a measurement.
{"material": "amorphous SiO₂/largely crystalline HfO₂ with an oxide layer of 75% Ba and 25% Gd", "family": "dipole layers between amorphous silica and largely crystalline hafnia", "design": {"dopant": "Gd", "codopant": "Ba", "share": 75}, "added_cations_1e14_per_cm2": {"Ba": 5.44, "Gd": 1.81}, "method": "Learned potentials made this structure. NEP89 quenched the two films, and PET-MAD relaxed them, and then, with every mass set to 25 u, melted the middle of the stack at 5000 K, held it at 3200 K for 4.5 ps, cooled it to 1400 K in 9 ps and then to 100 K, and relaxed it. r²SCAN in VASP at 420 eV (PAW, Γ point, dipole correction) then relaxed it for up to 12 steps, towards 0.12 eV/Å. Atoms tagged 0 stayed where the potentials put them, and those tagged 2 moved as one body. A threshold shift is the vacuum step of a blank, which is the same stack with a layer of HfO₂, less this stack's. The learned potential is poor for open 4f shells, so it melted Y in place of Gd, and only the DFT relaxation tells the two apart. There Gd is trivalent, with its 4f electrons held in the core, so their levels are left out of the gap. Our DFT code has no PAW file of Eu, Gd or Yb with 4f in the core, so VASP calculated these cells. The undoped ones are our DFT code's.", "check_against_measurements": "This method missed its check: for six elements, differences between mean shifts were 0.32 V off, where 0.25 was allowed and predicting no change gives 0.44. That supports a large change's direction, and not its size. The other quantities are unchecked. No measured shift was compared for Ba. Measured with Gd alone, in other stacks: about −0.35 V from a cap of unknown dose, though +0.11 V without the gate's silicon overlayer (Caraveo-Frescas et al., Applied Physics Letters, 2012).", "limits": "There is no silicon channel, gate metal or fixed charge, and the layer was put at the interface by hand. The potentials have no explicit long-range electrostatics. PET-MAD's energies favour large dipoles more than r²SCAN's do, so it probably exaggerates differences between layers. The slab's free faces can set its gap. The melt's height is fixed by an assumed volume for each oxide, which the added thickness mostly repeats.", "note": "This is one small glass. Its step scatters from glass to glass by 0.6 to 1.2 V, depending on the layer, so only the mean of many is a prediction. A state's shares are of its weight inside VASP's PAW spheres, and another division would give other shares.", "zero_of_the_shifts": "The blank only adds HfO₂ to HfO₂, which should shift nothing, yet its vacuum step lies 0.26 ± 0.05 V from that of the stack with no layer, for an unknown cause. So the zero of these shifts is unsure by about that much, and those from the blank were mostly more negative than the measured ones.", "threshold_shift_of_all_cells_V": {"mean": -1.005, "standard_error": 0.079, "cells": 126, "mean_from_the_stack_with_no_layer": -0.74}, "r2SCAN": {"vacuum_step_hafnia_less_silica_eV": -0.27, "slab_gap_eV": 3.945, "highest_filled_state_shares": {"O": 0.94, "Si": 0.0, "Hf": 0.06, "Ba": 0.0, "Gd": 0.0}, "lowest_empty_state_shares": {"O": 0.22, "Si": 0.06, "Hf": 0.66, "Ba": 0.03, "Gd": 0.03}, "threshold_shift_V": -0.277, "largest_force_left_eV_per_angstrom": 0.167, "dopants": {"Ba": {"effective_coordination_number": 5.81, "oxygen_bond_angstrom": 2.725, "share_of_its_oxygens_on_Si": 0.67, "share_of_its_oxygens_on_Hf": 0.44}, "Gd": {"effective_coordination_number": 4.22, "oxygen_bond_angstrom": 2.249, "share_of_its_oxygens_on_Si": 0.3, "share_of_its_oxygens_on_Hf": 0.7}}, "Si_O_Si_bridges": 40, "oxygens_on_one_Si": 16, "O_O_bonds": 0}, "structure_from_the_learned_potentials": {"cell_angstrom": [10.5, 10.5, 29.0], "elements": "O O Si Si O O O O O Si O O O Si Si Si O O Si O Si O O Si O Si O Si O O O O O O O Si Si O Si O Si Si Si O O O Si Si O Si O O O O Si O O Si O O O O O O Si O O O O O Si O Hf O O O O Hf Hf Hf O O O O O Hf O Hf O Hf O O O O Hf Hf O O Hf O O O Hf Hf Hf O O O O Hf O O Hf O O Hf Hf O O O O O O O O Hf O Hf O O O O Hf O O O Hf Hf O Hf O O Hf O Ba Ba Ba Gd O O O O O Gd O Ba Ba Ba O O O", "tags": "01011100010100111110101100111011011000000010000101000001101110110101001122121222111121212111222212121112122211222112112212211112111212212221121211111111111111111", "positions_angstrom": [[4.548, 9.423, 6.046], [9.791, 3.433, 9.173], [1.286, 8.733, 8.655], [0.352, 2.211, 9.596], [5.978, 7.383, 13.037], [4.593, 2.791, 14.326], [8.358, 1.677, 8.216], [8.595, 7.397, 7.51], [8.01, 4.345, 7.321], [4.424, 5.857, 9.99], [7.079, 8.586, 5.557], [10.103, 1.047, 10.462], [4.397, 6.359, 8.433], [4.321, 5.8, 6.936], [4.29, 0.174, 11.966], [5.043, 3.919, 15.467], [3.91, 4.012, 19.959], [4.233, 0.474, 15.476], [3.537, 6.635, 15.013], [0.946, 1.65, 8.198], [9.352, 7.552, 8.972], [2.76, 8.645, 7.968], [5.978, 1.449, 9.456], [4.5, 7.612, 12.474], [8.089, 6.135, 5.33], [7.242, 4.876, 5.977], [4.678, 5.482, 15.093], [4.345, 1.722, 9.569], [3.849, 0.381, 10.372], [6.336, 0.711, 5.074], [4.386, 7.226, 10.895], [2.952, 5.157, 10.306], [6.229, 2.314, 7.114], [3.333, 6.928, 13.406], [5.701, 5.012, 10.324], [0.662, 1.818, 6.588], [0.393, 9.435, 5.98], [3.767, 2.085, 8.048], [6.037, 2.273, 5.516], [2.039, 2.406, 6.012], [8.977, 3.139, 7.785], [6.831, 1.205, 8.114], [10.21, 9.902, 10.626], [0.237, 0.528, 5.681], [6.647, 10.227, 7.493], [4.456, 2.57, 5.375], [3.451, 2.866, 6.631], [7.348, 9.499, 17.212], [1.895, 8.942, 5.539], [2.72, 3.761, 11.106], [9.952, 2.892, 6.502], [6.951, 3.549, 5.005], [3.434, 4.455, 6.913], [9.718, 8.455, 5.387], [8.378, 7.651, 5.922], [4.012, 2.865, 10.652], [1.425, 2.906, 10.53], [3.227, 8.516, 6.394], [7.803, 0.456, 17.726], [8.704, 6.693, 10.134], [9.8, 9.377, 12.062], [3.613, 6.975, 6.066], [9.96, 7.298, 15.254], [4.004, 9.153, 12.41], [6.135, 9.835, 5.996], [9.178, 9.151, 9.533], [0.512, 7.299, 8.832], [5.847, 0.467, 12.203], [0.296, 9.447, 7.594], [5.799, 5.492, 6.37], [3.514, 1.572, 14.477], [1.219, 9.494, 10.084], [1.56, 0.119, 22.466], [5.395, 8.873, 21.987], [9.779, 4.684, 12.85], [0.192, 0.123, 23.939], [1.528, 7.277, 20.323], [9.398, 1.869, 23.566], [1.56, 7.119, 22.465], [9.398, 8.868, 23.569], [0.058, 2.262, 17.489], [7.375, 9.451, 15.613], [8.27, 8.346, 17.841], [9.155, 5.101, 17.103], [5.44, 7.122, 23.945], [2.009, 3.234, 16.86], [8.252, 0.119, 23.994], [2.26, 5.395, 19.767], [2.672, 1.869, 22.182], [8.299, 4.587, 18.969], [3.991, 3.589, 16.669], [2.1, 2.038, 15.11], [0.193, 7.122, 23.939], [8.252, 3.62, 23.993], [4.145, 8.868, 23.57], [6.809, 7.119, 22.471], [9.31, 6.022, 19.736], [0.145, 5.375, 21.982], [4.004, 9.549, 16.855], [7.92, 1.87, 22.182], [5.148, 1.531, 19.07], [7.685, 2.958, 17.685], [5.456, 5.387, 19.817], [1.56, 3.619, 22.465], [5.541, 8.909, 19.874], [8.252, 7.118, 23.996], [5.441, 0.121, 23.943], [7.921, 5.37, 22.182], [2.099, 9.639, 17.205], [3.522, 2.041, 20.001], [7.923, 8.869, 22.183], [5.441, 3.621, 23.945], [4.144, 5.369, 23.571], [0.499, 4.119, 15.641], [1.495, 3.432, 20.368], [4.145, 1.868, 23.572], [7.159, 1.72, 19.203], [2.34, 1.975, 18.401], [0.146, 8.874, 21.982], [5.394, 5.374, 21.988], [6.652, 5.498, 18.289], [0.192, 3.621, 23.937], [3.0, 3.62, 23.993], [5.843, 9.178, 17.801], [3.896, 6.508, 19.367], [0.364, 1.73, 19.533], [1.613, 4.943, 17.97], [6.81, 0.118, 22.471], [6.847, 10.368, 20.297], [6.776, 3.706, 20.261], [3.756, 9.321, 19.086], [3.0, 0.119, 23.994], [0.35, 6.247, 16.634], [0.145, 1.874, 21.98], [2.674, 8.87, 22.179], [1.992, 0.398, 20.372], [9.396, 5.369, 23.567], [6.809, 3.62, 22.471], [5.394, 1.875, 21.987], [9.182, 3.163, 16.346], [9.077, 2.568, 19.745], [2.999, 7.119, 23.992], [1.72, 9.089, 19.153], [2.672, 5.37, 22.18], [10.244, 9.853, 16.164], [0.545, 6.837, 12.802], [6.864, 1.226, 14.394], [0.51, 3.196, 13.596], [10.454, 10.187, 19.154], [3.284, 1.014, 12.971], [4.174, 7.924, 15.787], [6.649, 3.849, 15.416], [2.341, 3.981, 12.633], [9.326, 8.065, 19.687], [6.527, 7.229, 20.337], [7.236, 6.623, 15.524], [7.19, 8.811, 11.321], [7.908, 4.478, 11.059], [2.086, 6.31, 15.559], [0.488, 7.742, 18.016], [9.331, 2.028, 14.74]]}, "structure_after_r2SCAN": {"cell_angstrom": [10.5, 10.5, 29.0], "elements": "O O Si Si O O O O O Si O O O Si Si Si O O Si O Si O O Si O Si O Si O O O O O O O Si Si O Si O Si Si Si O O O Si Si O Si O O O O Si O O Si O O O O O O Si O O O O O Si O Hf O O O O Hf Hf Hf O O O O O Hf O Hf O Hf O O O O Hf Hf O O Hf O O O Hf Hf Hf O O O O Hf O O Hf O O Hf Hf O O O O O O O O Hf O Hf O O O O Hf O O O Hf Hf O Hf O O Hf O Ba Ba Ba Gd O O O O O Gd O Ba Ba Ba O O O", "tags": "01011100010100111110101100111011011000000010000101000001101110110101001122121222111121212111222212121112122211222112112212211112111212212221121211111111111111111", "positions_angstrom": [[4.548, 9.423, 6.046], [9.805, 3.434, 9.16], [1.286, 8.733, 8.655], [0.368, 2.22, 9.597], [5.77, 7.623, 13.049], [4.521, 2.74, 14.135], [8.358, 1.677, 8.216], [8.595, 7.397, 7.51], [8.01, 4.345, 7.321], [4.419, 5.933, 10.004], [7.079, 8.586, 5.557], [10.122, 1.064, 10.473], [4.397, 6.359, 8.433], [4.321, 5.8, 6.936], [4.07, 0.11, 11.849], [4.968, 3.874, 15.271], [3.791, 4.02, 19.733], [4.152, 0.408, 15.246], [3.432, 6.559, 14.858], [0.946, 1.65, 8.198], [9.353, 7.545, 8.972], [2.76, 8.645, 7.968], [5.968, 1.446, 9.453], [4.314, 7.716, 12.41], [8.089, 6.135, 5.33], [7.242, 4.876, 5.977], [4.612, 5.441, 14.903], [4.333, 1.731, 9.557], [3.716, 0.398, 10.252], [6.336, 0.711, 5.074], [4.371, 7.351, 10.818], [2.974, 5.196, 10.323], [6.229, 2.314, 7.114], [3.212, 6.858, 13.256], [5.708, 5.13, 10.394], [0.662, 1.818, 6.588], [0.393, 9.435, 5.98], [3.767, 2.085, 8.048], [6.037, 2.273, 5.516], [2.039, 2.406, 6.012], [8.977, 3.139, 7.785], [6.831, 1.205, 8.114], [10.186, 9.906, 10.625], [0.237, 0.528, 5.681], [6.647, 10.227, 7.493], [4.456, 2.57, 5.375], [3.451, 2.866, 6.631], [7.291, 9.502, 17.029], [1.895, 8.942, 5.539], [2.751, 3.788, 11.106], [9.952, 2.892, 6.502], [6.951, 3.549, 5.005], [3.434, 4.455, 6.913], [9.718, 8.455, 5.387], [8.378, 7.651, 5.922], [4.042, 2.892, 10.635], [1.46, 2.939, 10.49], [3.227, 8.516, 6.394], [7.678, 0.484, 17.512], [8.706, 6.66, 10.117], [9.753, 9.387, 12.056], [3.613, 6.975, 6.066], [9.878, 7.248, 15.026], [3.568, 9.153, 12.323], [6.135, 9.835, 5.996], [9.171, 9.145, 9.522], [0.512, 7.299, 8.832], [5.646, 0.253, 12.088], [0.296, 9.447, 7.594], [5.799, 5.492, 6.37], [3.417, 1.549, 14.316], [1.193, 9.496, 10.08], [1.442, 0.142, 22.199], [5.277, 8.897, 21.72], [9.71, 4.591, 12.665], [0.074, 0.146, 23.672], [1.411, 7.299, 20.068], [9.279, 1.892, 23.3], [1.441, 7.143, 22.198], [9.279, 8.891, 23.302], [-0.068, 2.295, 17.27], [7.369, 9.41, 15.432], [8.188, 8.355, 17.698], [9.021, 5.094, 16.833], [5.322, 7.146, 23.678], [1.874, 3.236, 16.641], [8.134, 0.142, 23.728], [2.132, 5.399, 19.524], [2.554, 1.892, 21.916], [8.186, 4.573, 18.711], [3.871, 3.558, 16.442], [2.005, 1.982, 14.966], [0.075, 7.145, 23.673], [8.134, 3.643, 23.726], [4.026, 8.891, 23.303], [6.691, 7.143, 22.204], [9.32, 5.964, 19.374], [0.027, 5.398, 21.715], [3.916, 9.515, 16.653], [7.802, 1.893, 21.916], [5.037, 1.56, 18.843], [7.597, 2.967, 17.468], [5.322, 5.396, 19.565], [1.442, 3.643, 22.199], [5.451, 8.922, 19.625], [8.133, 7.142, 23.729], [5.322, 0.144, 23.677], [7.803, 5.394, 21.915], [2.022, 9.682, 16.965], [3.401, 2.057, 19.764], [7.805, 8.892, 21.916], [5.323, 3.644, 23.678], [4.026, 5.392, 23.304], [0.364, 4.072, 15.395], [1.378, 3.454, 20.121], [4.027, 1.891, 23.305], [7.039, 1.739, 18.985], [2.222, 1.999, 18.175], [0.027, 8.897, 21.716], [5.276, 5.397, 21.721], [6.539, 5.51, 18.045], [0.074, 3.644, 23.671], [2.881, 3.643, 23.726], [5.765, 9.166, 17.565], [3.767, 6.485, 19.074], [0.246, 1.742, 19.277], [1.483, 4.932, 17.742], [6.691, 0.142, 22.205], [6.731, 10.394, 20.058], [6.664, 3.734, 20.012], [3.666, 9.294, 18.844], [2.882, 0.142, 23.727], [0.231, 6.225, 16.444], [0.027, 1.897, 21.714], [2.555, 8.893, 21.912], [1.906, 0.409, 20.122], [9.278, 5.392, 23.301], [6.69, 3.643, 22.204], [5.275, 1.898, 21.72], [9.049, 3.158, 16.092], [8.964, 2.571, 19.509], [2.881, 7.142, 23.726], [1.628, 9.116, 18.875], [2.554, 5.393, 21.914], [10.167, 9.833, 15.888], [0.491, 6.746, 12.679], [6.751, 1.11, 14.228], [0.432, 3.043, 13.377], [10.374, 10.21, 18.903], [3.114, 1.062, 12.795], [4.029, 7.866, 15.636], [6.579, 3.79, 15.213], [2.32, 4.0, 12.616], [9.294, 8.04, 19.54], [6.409, 7.233, 20.092], [7.095, 6.619, 15.488], [7.134, 8.683, 11.264], [7.894, 4.378, 10.977], [1.982, 6.203, 15.39], [0.426, 7.763, 17.737], [9.206, 1.946, 14.54]]}, "run_times": ["melt and quench of 2 cells with the learned potential PET-MAD, 64 runs (161 atoms): 1,948 to 7,378 s each on 4 vCPUs (AMD EPYC, Intel Xeon).", "r²SCAN relaxation in VASP, 126 runs (161 atoms): 1,208 to 7,001 s each on 16 vCPUs (AMD EPYC, Intel Xeon).", "HSE06 single point in VASP, 4 runs (161 atoms): 1,937 to 2,268 s each on 16 vCPUs (AMD EPYC)."]}